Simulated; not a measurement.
{"formula": "RhP2", "space_group": "P2_1/c", "property": "band gap's change with temperature", "method": {"name": "the non-adiabatic theory of Allen, Heine and Cardona, with r²SCAN's electrons and harmonic phonons from displaced atoms in a supercell, and a learned potential's thermal expansion", "program": "VASP 6.6.1, with our DFT code for the Born charges, the electronic permittivity and the expansion's effect on the gap; UPET 0.3.1 for the learned potentials; phonopy 4.13.0 to test the phonons; and our own scripts for the force constants, the longest polar waves, Fröhlich's estimate and the expansion", "known_error": "In our tests on tetrahedral group IV, III–V and II–VI semiconductors, 12 slopes near 300 K were typically 12% off measurement, mostly too gentle, and 15 zero-point shifts 40% off (most against the values in Miglio et al., arXiv:2011.12765), mostly too large in size, but other crystals may err far more: in LiH the method missed nearly all of the gap's measured fall from 0 to 300 K."}, "notes": ["Each shift, and each change of the cell, is from the static crystal, whose atoms are at rest. A band edge's shift is positive upward in energy. The edges' wave vectors are the ground state's, and a real or warm crystal may order its valleys otherwise. Excitons, spin–orbit coupling and the phonons' anharmonicity are left out.", "The thermal expansion is by the quasi-harmonic approximation to first order, in the learned potential PET-OMAD, on a structure that the potential relaxed and DFT didn't. Its strains are put on the cell that is given, and DFT gives their effect on the gap.", "Such potentials' expansions are typically 10 to 20% off measurement, and sometimes far more, and they often err on which axis expands more.", "The phonons were calculated in one supercell, of 96 atoms and with one wave vector for its electrons, and interpolated to a mesh of 14×16×12, with a correction for longer polar waves.", "Fröhlich's binding, αħω, is what the field of the polar phonons alone would give a carrier at its band edge, and is only for comparison. Its mass is the square of the mean of √m over directions and over the edge's bands, a polar phonon's energy from the edge.", "A band edge's k is in the reciprocal vectors of the cell that is given.", "The gap at 300 K is the ground state's gap plus the shift, so it has that gap's error."], "caution": "Some of these results are doubtful; see the notes after them.", "structure": {"cell": {"a": 5.766, "b": 5.81, "c": 5.858, "beta": 112.47}, "sites": [["Rh", "4e", 0.2278, 0.0016, 0.2105], ["P", "4e", 0.1656, 0.1226, 0.813], ["P", "4e", 0.3398, 0.6198, 0.1335]], "relaxed_in": "r²SCAN", "starting_structure": "a calculated one from the Materials Project"}, "values": {"slope_at_300_K_meV_per_K": -0.32, "zero_point_shift_meV": -75, "shift_at_300_K_meV": -133, "change_from_0_to_300_K_meV": -58, "band_gap_at_300_K_in_r²SCAN_eV": 0.32, "by_vibrations_at_a_fixed_lattice": {"slope_at_300_K_meV_per_K": -0.32, "zero_point_shift_meV": -77, "shift_at_300_K_meV": -135}, "by_thermal_expansion": {"slope_at_300_K_meV_per_K": 0.0, "zero_point_shift_meV": 3, "shift_at_300_K_meV": 2}, "valence_edge_at_a_fixed_lattice": {"at": "a point near k = (0.42, 0.48, −0.54)", "slope_at_300_K_meV_per_K": 0.14, "zero_point_shift_meV": 38, "shift_at_300_K_meV": 63}, "conduction_edge_at_a_fixed_lattice": {"at": "Γ", "slope_at_300_K_meV_per_K": -0.18, "zero_point_shift_meV": -40, "shift_at_300_K_meV": -72}, "frohlich_coupling": {"hole": 0.14, "electron": 0.29}, "frohlich_binding_meV": {"hole": 6, "electron": 13}, "frohlich_mass_m_e": {"hole": 0.41, "electron": 1.8}, "mean_electronic_permittivity": 19.2, "mean_static_permittivity": 25.1, "mean_polar_phonon_meV": 45, "mean_phonon_meV": 38, "rms_displacement_along_one_axis_pm": {"P": {"0 K": 4.2, "300 K": 5.9}, "Rh": {"0 K": 2.9, "300 K": 5.0}}, "volume_change_in_a_learned_potential_percent": {"0 K": 0.49, "300 K": 0.77}, "axes_change_at_300_K_in_a_learned_potential_percent": {"a": 0.31, "b": 0.26, "c": 0.23}}, "measured": ["Measured: optical gap 1.0 eV (300 K, direct, approximate).", "Measured: optical gap 1.0 eV (powder, 298 K, approximate, diffuse reflectance)."], "ground_state": {"method": "r²SCAN", "program": "our DFT code", "energy_above_hull_meV_per_atom": 0, "band_gap_eV": 0.45, "magnetic_order": "none"}, "notes_on_the_results": {"notes": ["A second learned potential, PET-MAD, gives its own expansion, likewise of a structure that it relaxed, which moves the gap by −7 meV at 0 K and −16 meV at 300 K, with a slope of −0.050 meV/K.", "Halving that mesh moves the shifts at 0 and 300 K by 2 and 0 meV, and the slope by 0.00 meV/K.", "Another valley lies close to the valence edge, and may shift differently.", "The valence edge's shift was taken 0.05 Å⁻¹ from it, at the nearest point that the sums' meshes hold, which makes it less sure.", "In VASP's runs for the vibrations, the gap between the wave vectors of the ground state's edges is 0.47 eV before any shift.", "The remaining notes are on the crystal's structure and ground state.", "In r²SCAN, a gap as narrow as this crystal's is often half the real one, or less."]}, "run_times": {"this_property": ["Our DFT code, r²SCAN single point, 8 runs (12 atoms): from 13 s (128 k-points) to 16 s (252 k-points) on 4 vCPUs (AMD EPYC), summing to 1.9 min.", "Our DFT code, r²SCAN DFPT permittivity and Born charges with their ground state (12 atoms, 128 k-points, 520-point k-mesh for the density and further k-points of its own for the field's response): 1.9 min on 16 vCPUs (AMD EPYC).", "The learned potential PET-OMAD, relaxation, and quasi-harmonic phonons in supercells (12-atom unit cell): 2.6 min on 4 vCPUs (AMD EPYC).", "Our DFT code, r²SCAN single point with band energies, 7 runs (12 atoms, 128 k-points, bands at 97 k-points): 8 to 9 s each on 16 vCPUs (AMD EPYC), summing to 60 s.", "The learned potential PET-MAD, relaxation, and quasi-harmonic phonons in supercells (12-atom unit cell): 2.8 min on 4 vCPUs (AMD EPYC).", "Our DFT code, r²SCAN single point with band energies, 4 runs (12 atoms, 128 k-points): from 7 s (bands at 14 k-points) to 10 s (bands at 1 k-point) on 4 vCPUs (AMD EPYC), summing to 34 s."]}}